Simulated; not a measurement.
{"formula": "FeTiRuO6", "space_group": "P-31c", "property": "orbital make-up of the electronic states", "method": {"name": "r²SCAN+U (U = 2.5 eV on Fe and 1.4 eV on Ti), with Löwdin's projections of the states", "program": "our DFT code", "known_error": "In our tests on eleven compounds of Cr to Ni, VASP's U, which acts on other orbitals than our DFT code's, gave the d states 1 to 9 points more of the valence edge, in one made the lowest empty state another band's, and moved the d states' centre up by up to 0.4 eV and the anion's p down by up to 0.6 in the five where those were compared, while another choice of orbitals often changes a share by 10 to 60% of itself."}, "notes": ["Our DFT code projects the states on free atoms' orbitals, made orthogonal by Löwdin's method, and our own script averages over energy, so counts and shares are approximate.", "A shell's centre is the mean energy of the middle 80% of its filled states, over all its element's atoms, and its marks are the means around their 10% and 90% points. Its count includes its share of the bonds, so a formally empty shell has one too.", "What a shell has below the lowest energy that is counted, as in the 2s bands of N, O and F, is left out, so its count can be short.", "Energies are from the valence-band top, and states are counted down to −12 eV. A shell may have gaps between its marks, so its centre is a mean and needn't be a level. Weight in a distant band can pull a mark far out, and the centre too.", "The U lowers the filled states of the shell that it acts on and raises the empty ones, so these figures depend on its size.", "The shares of the highest filled and the lowest empty state are means over any states that are degenerate with them. Those within 0.3 eV can differ, since a flatter band nearby can outweigh that state.", "The rest of the states lies in shells that aren't named, such as most elements' outer s, or in no orbital, as between the atoms. Most metals' empty p shells aren't projected on, so their neighbours' counts and shares take in part of that weight.", "The remaining notes are on the crystal's structure and ground state.", "r²SCAN+U can choose the wrong magnetic order, or give one to a crystal that really has none."], "caution": "The crystal's structure or ground state is in some doubt; see the notes after the results.", "structure": {"cell": {"a": 4.961, "c": 8.775}, "sites": [["Fe", "2b", 0, 0, 0], ["Ti", "2c", "1/3", "2/3", 0.25], ["Ru", "2d", "2/3", "1/3", 0.25], ["O", "12i", -0.0012, 0.3397, 0.1294]], "relaxed_in": "r²SCAN+U (U = 2.5 eV on Fe and 1.4 eV on Ti)", "starting_structure": "a calculated one from the Alexandria database"}, "values": {"filled_shells": {"Fe 3d": {"electrons_per_atom": 5.6, "centre_eV": -6.38, "lower_mark_eV": -7.6, "upper_mark_eV": -2.5}, "Ti 3d": {"electrons_per_atom": 1.9, "centre_eV": -3.99, "lower_mark_eV": -6.2, "upper_mark_eV": -1.7}, "Ru 4d": {"electrons_per_atom": 5.6, "centre_eV": -4.42, "lower_mark_eV": -6.7, "upper_mark_eV": -0.7}, "O 2p": {"electrons_per_atom": 4.9, "centre_eV": -3.4, "lower_mark_eV": -6.3, "upper_mark_eV": -1.1}}, "shares_within_0.3_eV_of_the_valence_band_top_percent": {"O 2p": 63, "Ru 4d": 29, "Fe 3d": 4, "Ti 3d": 2, "the rest": 2}, "shares_within_0.3_eV_of_the_conduction_band_bottom_percent": {"Ru 4d": 62, "O 2p": 29, "Ti 3d": 5, "Fe 3d": 1, "the rest": 4}, "shares_of_the_highest_filled_state_percent": {"O 2p": 66, "Ru 4d": 27, "Fe 3d": 4, "Ti 3d": 2, "the rest": 1}, "shares_of_the_lowest_empty_state_percent": {"Ru 4d": 68, "O 2p": 25, "Ti 3d": 4, "the rest": 3}, "other_spins_edge_below_the_valence_band_top_eV": 0.62, "other_spins_edge_above_the_conduction_band_bottom_eV": 0.85, "top_and_bottom_have_opposite_spins": true}, "ground_state": {"method": "r²SCAN+U", "program": "our DFT code", "energy_above_hull_meV_per_atom": 46, "magnetic_order": "ferrimagnetic"}, "notes_on_the_results": {"notes": ["The remaining notes are on the crystal's structure and ground state.", "The crystal has moments on Ru, which has no U, and in our tests on such compounds the gap in r²SCAN+U was typically a third of HSE06's.", "The ground state leaves out spin–orbit coupling, which is strong on Ru, and can change or remove the moments, and with them the order and any gap."]}, "run_times": {"this_property": ["Our DFT code, r²SCAN+U single point with density of states (18 atoms, 196 k-points, 1,183-point k-mesh for the density of states, spin-polarised): 37 s on 16 vCPUs (AMD EPYC)."]}}